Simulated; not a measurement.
{"formula": "Ag4PuF10", "space_group": "I4/m", "property": "plasma frequency and Fermi velocity", "method": {"name": "r²SCAN+U (U = 1 eV on Pu)", "program": "The DFT code and BoltzTraP2 26.3.1", "known_error": "In our tests on 28 metals, its plasma frequencies missed the measured ones by 13% in the median and were mostly too high, most of all in the magnets Fe and FeSn, at 1.7 and 2.6 times the measured."}, "notes": ["BoltzTraP2 interpolated the bands from 779 irreducible k-points. The sums over the Fermi surface are at 300 K, without spin–orbit coupling, averaged over magnetic domains. The plasma frequency is Drude's, unscreened. All electrons are taken to have one mean free path λ, which isn't calculated. Correlations that make electrons heavier are left out.", "In reality an actinide's 5f bands are much changed by spin–orbit coupling and by correlation, which are left out, so these figures are only a rough guide wherever those bands reach the Fermi level.", "These figures depend on the U, and this method can leave a real Mott insulator metallic.", "These are the figures of the magnetic order that is given, and can change much with that order.", "The remaining notes are on the crystal's structure and ground state.", "r²SCAN+U can choose the wrong magnetic order, or give one to a crystal that really has none."], "caution": "The crystal's structure or ground state is in some doubt; see the notes after the results.", "values": {"plasma_frequency_eV": 0.52, "rms_fermi_velocity_1e5_m_per_s": 0.54, "resistivity_times_mean_free_path_1e-16_ohm_m2": 107, "lowest_plasma_frequency_eV": 0.4, "highest_plasma_frequency_eV": 0.7, "resistivity_times_mean_free_path_along_best_axis_1e-16_ohm_m2": 67.2, "resistivity_times_mean_free_path_along_worst_axis_1e-16_ohm_m2": 151, "spin_polarisation_of_current_percent": 100}, "structure": {"cell": {"a": 8.748, "c": 5.511}, "sites": [["Ag", "8h", 0.1935, 0.411, 0], ["Pu", "2a", 0, 0, 0], ["F", "4d", 0, 0.5, 0.25], ["F", "16i", 0.1171, 0.1726, 0.2412]], "relaxed_in": "r²SCAN+U (U = 1 eV on Pu)", "starting_structure": "a calculated one from the Alexandria database"}, "ground_state": {"method": "r²SCAN+U", "program": "dft", "energy_above_hull_meV_per_atom": 23, "magnetic_order": "ferrimagnetic"}, "notes_on_the_results": {"notes": ["The plasma frequency is 0.40 eV in the ab plane and 0.70 along c, with a root mean square of 0.52.", "The resistivity times λ is 151 × 10⁻¹⁶ Ω m² in the ab plane and 67.2 along c, with a harmonic mean of 107.", "The mean plasma frequency is 0.52 eV for the majority spin and 0.00 eV for the minority spin, which add in squares. In these sums the two spins have 0.50 and 0.00 states per eV and atom. With one relaxation time, the current's spin polarisation is 100%, in favour of the majority spin.", "The remaining notes are on the crystal's structure and ground state.", "The ground state's moments on plutonium are the spins alone, without the orbital moments that spin–orbit coupling brings. The real moments on plutonium, and their order, may be quite different, or they may vanish.", "An order of the f orbitals strains the crystal by up to 0.3% and shifts atoms by up to 0.02 Å, which is averaged out in the structure that is given.", "The ground state's Fermi level lies about 0.3 eV below a gap of about 1.3 eV, with 2 holes between them for every 15 atoms.", "The crystal comes out as a metal with its U, which suits insulators: a U favours moments, and an order of charges or orbitals that would open a gap can be missed."]}, "run_times": {"this_property": ["r²SCAN+U single point with band energies, 6 runs (15 atoms, 384 k-points, spin-polarised): from 60 s (bands at 389 k-points) to 2.8 min (bands at 106 k-points) on 16 vCPUs, summing to 13 min.", "BoltzTraP2, band interpolation and Boltzmann transport, 3 runs (15 atoms, 5 bands): from 6 s (106 irreducible k-points) to 7 s (779 irreducible k-points) on 4 vCPUs, summing to 19 s.", "Together these used 3.4 vCPU-hours."]}}